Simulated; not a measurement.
{"formula": "FeVSe4", "space_group": "P2_1/m", "property": "band gap", "method": {"name": "HSE06, without phonons or spin–orbit coupling", "program": "dft", "known_error": "In our tests HSE06 left no gap in two magnets that are measured to have one of about 1 eV or more."}, "notes": ["The calculation keeps the crystal's symmetry, so it could miss a gap that needs orbitals or charges to order, or atoms to pair.", "The remaining notes are on the crystal's structure and ground state.", "Without a U, r²SCAN+rVV10 can turn an insulating sulfide or selenide with moments into a metal, as r²SCAN did GaV₄S₈ in our tests, though most such metals had no gap in HSE06 either.", "r²SCAN+rVV10 can give a metal moments that are too large, or that the real one lacks, and can choose the wrong order."], "values": {"band_gap_eV": 0.0}, "structure": {"cell": {"a": 5.921, "b": 6.816, "c": 6.08, "beta": 90.92}, "sites": [["Fe", "2e", 0.4635, 0.25, 0.0085], ["V", "2a", 0, 0, 0], ["Se", "2e", 0.1551, 0.25, 0.2633], ["Se", "2e", 0.8189, 0.25, 0.761], ["Se", "4f", 0.3405, 0.5037, 0.7626]], "relaxed_in": "r²SCAN+rVV10", "starting_structure": "a calculated one from the Alexandria database"}, "ground_state": {"method": "r²SCAN+rVV10", "program": "dft", "energy_above_hull_meV_per_atom": 49, "band_gap_eV": 0.0, "magnetic_order": "antiferromagnetic"}, "notes_on_the_results": {"notes": ["The bands touch, cross or nearly do, so any gap is under 0.05 eV.", "The band edges aren't followed once the gap has closed, so how far the bands overlap or have crossed is unknown.", "The remaining notes are on the crystal's structure and ground state.", "The crystal's relaxation began in space group P2/m with 6 atoms in the primitive cell, and didn't keep that symmetry.", "Against the structure on which the magnetic orders were first compared, the lowest one's relaxation shifts atoms by up to 0.22 Å."]}, "run_times": {"this_property": ["HSE06 single point with band energies, 2 runs (24 atoms, 36 k-points, bands at 14 k-points, spin-polarised): 2.8 to 3.4 min each on 32 vCPUs (Intel Xeon).", "PBEsol+U single point, 6 runs (24 atoms, 8 k-points, spin-polarised): 21 to 30 s each on 4 vCPUs (Intel Xeon), summing to 2.6 min.", "PBEsol+U search for the lowest filling of the orbitals (24 atoms, 8 k-points, spin-polarised, light settings): 3.4 min on 16 vCPUs (Intel Xeon).", "Together these used 4.4 vCPU-hours."]}}